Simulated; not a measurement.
{"formula": "Mg2SiO4", "space_group": "Pnma", "property": "point defect", "of": {"defect": "interstitial H"}, "method": {"name": "r²SCAN supercell at one k-point, searched from several starting structures in PBEsol, corrected for its size, and set against HSE06's band edges", "program": "VASP 6.6.1, with our DFT code for the band edges and the permittivity, and pydefect 0.10.1 for the correction", "known_error": "Hydrogen's levels were 0.07 eV from measured ones on average in eight semiconductors, though in wide gaps it came out deep where a shallow state is also seen; formation energies were 0.5 eV off for Schottky and Frenkel pairs, nearly all in halides, and a like calculation of neutral oxygen vacancies was 0.8 eV off."}, "notes": ["Charges from +1 to −1 were calculated, in a supercell of 112 atoms whose images lie 11.2 Å apart. There, at one mean-value k-point, away from Γ, VASP relaxed eleven defect structures with PBEsol, and then, with r²SCAN, the best at each charge that the defect held. A relaxation stops, often at its first step in the second functional, once it is predicted to gain under 4 meV more in the first or 8 meV in the second, and that gain is counted. One that runs out of steps may have up to 50 meV left. The size correction (after Kumagai and Oba) uses a static permittivity of 6.7 to 7.2 by axis.", "Only its likeliest places were calculated, so a lower one may have been missed. Only the nearest neighbours are listed, so longer bonds may be left out. HSE06 often makes so wide a gap too narrow, by a few tenths of an eV or, in the widest, by over 2 eV, so levels may lie further from one edge or both than is given, and one just inside the true gap may be missed. The edges' error also passes into the formation energies of charged states, and of those with a shallow or localised carrier.", "The remaining notes are on the crystal's structure and ground state.", "The gap in r²SCAN is typically 20 to 30% too narrow, by our tests."], "caution": "The crystal's structure or ground state is in some doubt; see the notes after the results.", "structure": {"cell": {"a": 10.184, "b": 5.974, "c": 4.752}, "sites": [["Mg", "4a", 0, 0, 0], ["Mg", "4c", 0.2232, 0.25, 0.4913], ["Si", "4c", 0.4062, 0.25, 0.9259], ["O", "4c", 0.0535, 0.25, 0.7221], ["O", "4c", 0.4085, 0.25, 0.2659], ["O", "8d", 0.163, 0.5326, 0.2764]], "relaxed_in": "r²SCAN", "starting_structure": "a measured one from the Crystallography Open Database"}, "values": {"host_band_gap_eV": 6.7, "stable_charges": [1, -1], "transition_levels": [{"charges": "+1/-1", "above_valence_band_eV": 4.42, "below_conduction_band_eV": 2.28}], "formation_energy_with_fermi_level_at_valence_band_top_eV": {"+1": -1.6, "0": 3.53, "-1": 7.23}, "formation_energy_with_fermi_level_in_mid_gap_eV": 1.75, "growth_for_these_energies": {"favours_the_defect": "most", "chemical_potentials_from_elements_at_0_K_eV": {"H": -0.71}, "in_equilibrium_with": ["H₂ gas at 1000 K and 1 bar"]}}, "ground_state": {"method": "r²SCAN", "program": "our DFT code", "energy_above_hull_meV_per_atom": 0, "magnetic_order": "none"}, "notes_on_the_results": {"notes": ["Aligned by the mean electrostatic potential, HSE06's valence-band top lies 0.86 eV below r²SCAN's, and its conduction-band bottom 0.19 eV above r²SCAN's, whose gap is 5.65 eV with the supercell's settings. Unless it is said below, a deep level stays put while those edges move, so its depth changes by that edge's shift.", "The level (+1/−1) takes more than one electron at once (negative U), and there the charge 0 lies 0.71 eV higher.", "At a charge of +1, it has 1 O at 1.05 Å. At a charge of −1, it has 1 Si at 1.56 Å and 1 Mg at 2.01 Å.", "H₂ is taken as no richer than at 1000 K and 1 bar, and all else is at 0 K. Steam and hydrogen's other gaseous compounds are counted only as solids at 0 K, so in a crystal that hydrogen reduces easily the true formation energy is higher. With the Fermi level less than 1.60 eV above the valence-band top its energy is below zero, so it would form until it had pushed the Fermi level back.", "The remaining notes are on the crystal's structure and ground state.", "Only estimates put some other structures of this formula higher, so one may still be lower. They rest partly on a stored DFT result in ABINIT's r²SCAN, shifted by a fit to the scale of our DFT code's r²SCAN, and partly on structures that a learned potential relaxed, and DFT didn't."]}, "run_times": {"this_property": ["Our DFT code, r²SCAN single point (28 atoms, 36 k-points): 11 s on 4 vCPUs (AMD EPYC).", "Our DFT code, HSE06 single point (28 atoms, 16 k-points): 35 s on 16 vCPUs (AMD EPYC).", "Our DFT code, r²SCAN single point with band energies (28 atoms, 90 k-points, bands at 4 k-points): 19 s on 4 vCPUs (AMD EPYC).", "Our DFT code, r²SCAN DFPT Γ-point phonons, permittivity and Born charges with their ground state (28 atoms, 36 k-points, further k-points of its own for the field's response): 73 s on 16 vCPUs (Intel Xeon).", "pydefect, finite-size charge corrections, 11 runs: 2 to 3 s each on 4 vCPUs (AMD EPYC), summing to 28 s.", "Its runs, timed or not, include those on the perfect crystal, and any on an element, but not those behind its hull of competing phases."]}}